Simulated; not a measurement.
{"formula": "PbCrSeO6", "space_group": "C2", "property": "effective masses", "method": {"name": "r²SCAN without spin–orbit coupling or phonons, as the bare bands' conductivity masses, averaged over each edge's carriers at 300 K", "program": "The DFT code and BoltzTraP2 26.3.1"}, "notes": ["A carrier's mass is the harmonic mean over directions.", "The distance to the next band is the least at one k-point, among the states within 0.1 eV of the edge.", "The masses are averaged over magnetic domains.", "Spin–orbit coupling on its heavy atoms can change the masses markedly.", "The moments are held in their order, which a real crystal may have lost at 300 K. Another order, even of nearly the same energy, can halve or double a heavy mass.", "The remaining notes are on the crystal's structure and ground state.", "r²SCAN can choose the wrong magnetic order, or give one to a crystal that really has none."], "caution": "Some of these results are doubtful; see the notes after them.", "structure": {"cell": {"a": 5.035, "b": 8.472, "c": 5.406, "beta": 91.53}, "sites": [["Pb", "2a", 0, 0, 0], ["Cr", "2b", 0, 0.6693, 0.5], ["Se", "2b", 0, 0.3261, 0.5], ["O", "4c", 0.1163, 0.4855, 0.6903], ["O", "4c", 0.1814, 0.1879, 0.6915], ["O", "4c", 0.2065, 0.7992, 0.6948]], "relaxed_in": "r²SCAN", "starting_structure": "a calculated one from the Alexandria database"}, "values": {"electron_mass_mₑ": 7.6, "electron_masses_by_direction_mₑ": {"at 14° from the normal to the ab plane": 3.8, "at 14° from a": 12, "along b": 20}, "electron_density_of_states_mass_mₑ": 8.2, "effective_density_of_conduction_states_at_300_K_per_cm3": 5.9e+20, "distance_to_the_next_conduction_band_of_its_spin_eV": 1.04, "hole_mass_mₑ": 4.8, "hole_masses_by_direction_mₑ": {"at 20° from the normal to the ab plane": 2.6, "along b": 6.0, "at 20° from a": 12}, "hole_density_of_states_mass_mₑ": 6.1, "effective_density_of_valence_states_at_300_K_per_cm3": 3.8e+20, "distance_to_the_next_valence_band_of_its_spin_eV": 0.32}, "ground_state": {"method": "r²SCAN", "program": "dft", "energy_above_hull_meV_per_atom": 111, "magnetic_order": "antiferromagnetic"}, "notes_on_the_results": {"notes": ["The gap of these bands, 0.79 eV, is well under HSE06's, 1.96, but HSE06 can overstate the gaps of such compounds, so either may be the nearer.", "The magnetic cell is twice as large as the crystal's primitive cell. That folds the bands, so the next band can be the same one, brought from another wavevector.", "The remaining notes are on the crystal's structure and ground state.", "Without a U, the gap in r²SCAN of a compound with moments on an open d shell can be several times too narrow."], "on_the_method": {"known_error": "We have no test on magnets or on bands as narrow as its electrons' and holes', whose masses depend strongly on the functional, and whose real carriers often hop as small polarons."}}, "run_times": {"this_property": ["r²SCAN single point with band energies, 6 runs (18 atoms, 192 k-points, spin-polarised): from 44 s (bands at 2 k-points) to 3.0 min (bands at 320 k-points) on 16 vCPUs (Intel Xeon), summing to 9.7 min.", "BoltzTraP2, band interpolation and Boltzmann transport (18 atoms, 6 bands, 568 irreducible k-points): 7 s on 4 vCPUs (AMD EPYC).", "Together these used 2.6 vCPU-hours."]}}